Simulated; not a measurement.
{"formula": "NiPd5Au2", "space_group": "Pbam", "property": "band gap", "method": {"name": "HSE06, without phonons or spin–orbit coupling", "program": "dft", "known_error": "In our tests HSE06 closed several narrow gaps, of up to 0.3 eV, and an optical one of 0.75 eV. A zero can also be false where the real crystal has a lower symmetry."}, "notes": ["The remaining notes are on the crystal's structure and ground state.", "r²SCAN can give a metal moments that are too large, or that the real one lacks, and can choose the wrong order."], "structure": {"cell": {"a": 5.579, "b": 11.082, "c": 3.928}, "sites": [["Ni", "2a", 0, 0, 0], ["Pd", "2c", 0, 0.5, 0], ["Pd", "4g", -0.0006, 0.2449, 0], ["Pd", "4h", 0.2557, 0.6215, 0.5], ["Au", "4h", 0.2506, 0.8756, 0.5]], "relaxed_in": "r²SCAN", "starting_structure": "a calculated one from the Alexandria database"}, "values": {"band_gap_eV": 0.0}, "ground_state": {"method": "r²SCAN", "program": "dft", "energy_above_hull_meV_per_atom": 24, "band_gap_eV": 0.0, "band_gap_with_spin_orbit_eV": 0.0, "magnetic_order": "ferromagnetic"}, "notes_on_the_results": {"notes": ["Neither spin has a gap at the Fermi level in HSE06."]}, "run_times": {"this_property": ["HSE06 single point with band energies (16 atoms, 64 k-points, bands at 8 k-points, spin-polarised): 4.1 min on 16 vCPUs (Intel Xeon).", "HSE06 single point (16 atoms, 64 k-points, spin-polarised): 2.9 min on 16 vCPUs (Intel Xeon).", "Together these used 1.9 vCPU-hours."]}}